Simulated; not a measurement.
{"formula": "K2DyBiTe4", "space_group": "P2/m", "property": "electric field gradients and quadrupole couplings", "method": {"name": "r²SCAN+rVV10", "program": "our DFT code", "known_error": "In our tests on 74 crystals, 83 quadrupole couplings of various elements lay typically 10% from the measured ones, and within 25% four times in five, though small ones can be far off."}, "notes": ["The gradients are for atoms at rest. Vzz is the tensor's principal value of largest size. A coupling is the size of eQVzz/h, for the isotope's tabulated quadrupole moment Q (Stone, IAEA, INDC(NDS)-0833, 2021, and for Bi arXiv:2503.19488). A site's number counts its element's sites in the structure's order. The gradients are calculated with harder PAW data than usual, which can change the gradients at elements other than Bi by about a tenth.", "Spin–orbit coupling is left out, which can move the gradients at and beside Bi and Te. In our tests it moved some heavy elements' by next to nothing, and Bi's in Bi₂Se₃ by over half.", "Any hyperfine field from the 4f moments of Dy is left out.", "The remaining notes are on the crystal's structure and ground state.", "Dy is calculated as trivalent, with its 4f electrons held in the core, so their moment and levels are left out. Its PAW file is pslibrary's, regenerated with an added f projector that was set by agreement with VASP.", "Without spin–orbit coupling, the gap in r²SCAN+rVV10 of a compound of Pb, Bi or Po can be far wider than the real one, as it is in PbTe and Bi₂Te₃.", "With spin–orbit coupling a gap in r²SCAN+rVV10 is usually too narrow, so it needn't be nearer the real one than the gap without.", "The ground state's values with spin–orbit coupling are our DFT code's without it, plus the changes that VASP finds in r²SCAN, since our DFT code can't add it with our PAW files that hold 4f electrons in the core."], "caution": "Some of these results are doubtful; see the notes after them.", "values": {"sites": {"K1": {"Vzz_1e21_V_per_m2": -0.82, "asymmetry": 0.08, "isotope": "39K", "quadrupole_coupling_size_MHz": 1.2, "highest_NQR_line_MHz": 0.599}, "K2": {"Vzz_1e21_V_per_m2": -0.85, "asymmetry": 0.05, "isotope": "39K", "quadrupole_coupling_size_MHz": 1.23, "highest_NQR_line_MHz": 0.617}, "Dy": {"Vzz_1e21_V_per_m2": null}, "Bi": {"Vzz_1e21_V_per_m2": 5.88, "asymmetry": 0.43, "Vzz_axis": "at 38° to its shortest bond (to Te)", "isotope": "209Bi", "quadrupole_coupling_size_MHz": 60.0, "highest_NQR_line_MHz": 9.84}, "Te1": {"Vzz_1e21_V_per_m2": 20.6, "asymmetry": 0.06}, "Te2": {"Vzz_1e21_V_per_m2": -21.2, "asymmetry": 0.13}}}, "structure": {"cell": {"a": 7.827, "b": 4.489, "c": 8.511, "beta": 107.63}, "sites": [["K", "1a", 0, 0, 0], ["K", "1e", 0.5, 0.5, 0], ["Dy", "1f", 0, 0.5, 0.5], ["Bi", "1g", 0.5, 0, 0.5], ["Te", "2m", 0.2328, 0, 0.7114], ["Te", "2n", 0.257, 0.5, 0.2861]], "relaxed_in": "r²SCAN+rVV10", "starting_structure": "a calculated one from the Alexandria database"}, "ground_state": {"method": "r²SCAN+rVV10", "program": "our DFT code", "energy_above_hull_meV_per_atom": 4, "magnetic_order_without_4f_moments": "none"}, "notes_on_the_results": {"notes": ["In 10²¹ V/m², Vzz comes out as +1.26 (asymmetry 0.93) at Dy. That isn't given as a value, since the 4f electrons are frozen as a round shell, which leaves out their own gradient.", "By Löwdin's projections, Bi's p orbital along the axis of Vzz holds 0.80 electrons, and the two across it 0.83 each on average. These counts move charge from anions to cations, so they compare only between sites with like neighbours, and to about 0.03 electron. In our tests an imbalance of under 0.2 electron followed the gradient poorly.", "Where the asymmetry is near 1, Vzz's sign and axis say little.", "The remaining notes are on the crystal's structure and ground state.", "The ground state's band edges weren't searched for again with spin–orbit coupling, so its gap with that may be too wide."]}, "run_times": {"this_property": ["Our DFT code, r²SCAN+rVV10 single point with electric field gradients (8 atoms, 140 k-points, 800 eV cutoff): 28 s on 4 vCPUs (AMD EPYC).", "Our DFT code, r²SCAN+rVV10 single point (8 atoms, 140 k-points): 17 s on 4 vCPUs (AMD EPYC).", "Together these used 3.0 vCPU-minutes."]}}